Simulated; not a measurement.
{"formula": "Ba6SbS4", "space_group": "Cmcm", "property": "band gap", "method": {"name": "HSE06, without phonons or spin–orbit coupling", "program": "dft", "known_error": "In our tests HSE06 left no gap in two magnets that are measured to have one of about 1 eV or more."}, "notes": ["The calculation keeps the crystal's symmetry, so it could miss a gap that needs orbitals or charges to order, or atoms to pair.", "The remaining notes are on the crystal's structure and ground state.", "r²SCAN+rVV10 can give a metal moments that are too large, or that the real one lacks, and can choose the wrong order."], "caution": "The crystal's structure or ground state is in some doubt; see the notes after the results.", "values": {"band_gap_eV": 0.0}, "structure": {"cell": {"a": 4.642, "b": 14.879, "c": 22.99}, "sites": [["Ba", "4a", 0, 0, 0], ["Ba", "4c", 0, 0.1687, 0.25], ["Ba", "8f", 0, 0.2725, 0.5846], ["Ba", "8f", 0, 0.457, 0.1621], ["Sb", "4c", 0, 0.8415, 0.25], ["S", "8f", 0, 0.0936, 0.1221], ["S", "8f", 0, 0.3624, 0.0407]], "relaxed_in": "r²SCAN+rVV10", "starting_structure": "a calculated one from the Alexandria database"}, "ground_state": {"method": "r²SCAN+rVV10", "program": "dft", "energy_above_hull_meV_per_atom": 32, "band_gap_eV": 0.0, "band_gap_with_spin_orbit_eV": 0.0, "magnetic_order": "ferromagnetic", "kind_of_order_is_decided_in_this_method": false}, "notes_on_the_results": {"notes": ["The bands touch, cross or nearly do, so any gap is under 0.05 eV.", "The band edges aren't followed once the gap has closed, so how far the bands overlap or have crossed is unknown.", "It isn't counted as a half-metal in HSE06: the majority spin has a gap of 0.09 eV, but the Fermi level lies at or beyond its upper edge.", "The remaining notes are on the crystal's structure and ground state.", "The magnetic order is undecided, since a rougher run with opposed spins, which are slight within the atomic spheres, ended near or below parallel spins and wasn't followed up.", "The ground state's bands, in r²SCAN+rVV10, touch or overlap only slightly, and that functional can close a real gap."]}, "run_times": {"this_property": ["HSE06 single point with band energies (22 atoms, 15 k-points, bands at 11 k-points, spin-polarised): 1.9 min on 32 vCPUs (Intel Xeon)."]}}